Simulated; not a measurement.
{"formula": "SnClF", "space_group": "Pnma", "property": "orbital make-up of the electronic states", "method": {"name": "r²SCAN+rVV10, with Löwdin's projections of the states", "program": "our DFT code", "known_error": "In our tests on 61 crystals, our DFT code and VASP agreed within 0.05 eV on a centre and 1 point on a share nine times in ten, but another choice of orbitals often changes a share by 10 to 60% of itself, and typically moves a centre by 0.1 eV, or by 0.3 for an early metal's d and 0.7 for a metal's p."}, "notes": ["Our DFT code projects the states on free atoms' orbitals, made orthogonal by Löwdin's method, and our own script averages over energy, so counts and shares are approximate.", "A shell's centre is the mean energy of the middle 80% of its filled states, over all its element's atoms, and its marks are the means around their 10% and 90% points. Its count includes its share of the bonds, so a formally empty shell has one too.", "What a shell has below the lowest energy that is counted, as in the 2s bands of N, O and F, is left out, so its count can be short.", "Energies are from the valence-band top, and states are counted down to −12 eV, or −17 for Sn 5s. A shell may have gaps between its marks, so its centre is a mean and needn't be a level. Weight in a distant band can pull a mark far out, and the centre too.", "The shares of the highest filled and the lowest empty state are means over any states that are degenerate with them. Those within 0.3 eV can differ, since a flatter band nearby can outweigh that state.", "The rest of the states lies in shells that aren't named, such as most elements' outer s, or in no orbital, as between the atoms.", "These states are calculated without spin–orbit coupling, which would split Sn 5p.", "The remaining notes are on the crystal's structure and ground state.", "The gap of a halide in r²SCAN+rVV10 is typically 25 to 35% too narrow, by our tests."], "caution": "The crystal's structure or ground state is in some doubt; see the notes after the results.", "structure": {"cell": {"a": 6.039, "b": 4.32, "c": 10.141}, "sites": [["Sn", "4c", 0.2117, 0.25, 0.0893], ["Cl", "4c", 0.3958, 0.25, 0.865], ["F", "4c", 0.3956, 0.25, 0.5224]], "relaxed_in": "r²SCAN+rVV10", "starting_structure": "a measured one from the Crystallography Open Database"}, "values": {"filled_shells": {"Sn 5s": {"electrons_per_atom": 1.8, "centre_eV": -3.59, "lower_mark_eV": -7.3, "upper_mark_eV": -0.2}, "Sn 5p": {"electrons_per_atom": 1.0, "centre_eV": -2.93, "lower_mark_eV": -5.3, "upper_mark_eV": -0.3}, "Cl 3p": {"electrons_per_atom": 5.4, "centre_eV": -2.02, "lower_mark_eV": -4.0, "upper_mark_eV": -0.6}, "F 2p": {"electrons_per_atom": 5.6, "centre_eV": -4.47, "lower_mark_eV": -6.8, "upper_mark_eV": -2.6}}, "shares_within_0.3_eV_of_the_valence_band_top_percent": {"Cl 3p": 39, "Sn 5s": 36, "Sn 5p": 12, "F 2p": 11, "the rest": 1}, "shares_within_0.3_eV_of_the_conduction_band_bottom_percent": {"Sn 5p": 84, "Cl 3p": 3, "F 2p": 2, "Sn 5s": 1, "the rest": 11}, "shares_of_the_highest_filled_state_percent": {"Cl 3p": 40, "Sn 5s": 31, "Sn 5p": 16, "F 2p": 10, "the rest": 2}, "shares_of_the_lowest_empty_state_percent": {"Sn 5p": 87, "Cl 3p": 1, "F 2p": 1, "the rest": 11}}, "ground_state": {"method": "r²SCAN+rVV10", "program": "our DFT code", "energy_above_hull_meV_per_atom": 0, "magnetic_order": "none"}, "notes_on_the_results": {"notes": ["The remaining notes are on the crystal's structure and ground state.", "Learned potentials relaxed some other structures of this formula and put them higher, and DFT didn't calculate them, so one may still be lower."]}, "run_times": {"this_property": ["Our DFT code, r²SCAN+rVV10 single point with density of states (12 atoms, 72 k-points, 702-point k-mesh for the density of states): 21 s on 16 vCPUs (AMD EPYC)."]}}